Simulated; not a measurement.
{"formula": "CaAlF5", "space_group": "C2/c", "property": "infrared spectrum", "method": {"name": "r²SCAN, from the harmonic vibrations at Γ and the Born charges", "program": "dft", "known_error": "In our tests of r²SCAN on 200 measured infrared and Raman lines of 41 crystals, half of the frequencies were within 1.6% and nine in ten within 7%, soft ones worst, but no intensity was compared with a measurement."}, "notes": ["By symmetry, the optical modes are 8Ag + 10Bg, seen in Raman spectra alone; and 10Au + 11Bu, seen in infrared spectra alone.", "The lines are at their harmonic, transverse frequencies. Stability away from Γ wasn't calculated. Intensities are areas, averaged over directions and for a mole of the formula as it's written. A relative one has the largest as 100, and is null where symmetry forbids the line. Brackets give the direction of the field that is absorbed. Only the main shares of the kinetic energy are given. A line with no motion named may still stretch bonds.", "The remaining notes are on the crystal's structure and ground state.", "The gap of a halide in r²SCAN is typically 25 to 35% too narrow, by our tests."], "caution": "Some of these results are doubtful; see the notes after them.", "values": {"infrared_active_lines": 21, "strongest_line_cm-1": 678, "its_intensity_km_per_mol": 566, "total_intensity_km_per_mol": 2290, "highest_polar_longitudinal_frequency_cm-1": 800, "lines": [{"frequency_cm-1": 47, "symmetry": "Bg", "relative_intensity": null, "raman_active": true, "kinetic_energy": "F 100%"}, {"frequency_cm-1": 65, "symmetry": "Bg", "relative_intensity": null, "raman_active": true, "kinetic_energy": "F 99%"}, {"frequency_cm-1": 76, "symmetry": "Ag", "relative_intensity": null, "raman_active": true, "kinetic_energy": "F 100%"}, {"frequency_cm-1": 141, "symmetry": "Bu (⊥ b)", "relative_intensity": 4, "raman_active": false, "kinetic_energy": "F 78%"}, {"frequency_cm-1": 154, "symmetry": "Bu (⊥ b)", "relative_intensity": 9, "raman_active": false, "kinetic_energy": "F 74%, Ca 22%"}, {"frequency_cm-1": 160, "symmetry": "Ag", "relative_intensity": null, "raman_active": true, "kinetic_energy": "F 60%, Ca 40%"}, {"frequency_cm-1": 165, "symmetry": "Au (∥ b)", "relative_intensity": 2, "raman_active": false, "kinetic_energy": "F 91%"}, {"frequency_cm-1": 197, "symmetry": "Au (∥ b)", "relative_intensity": 14, "raman_active": false, "kinetic_energy": "F 78%, Ca 18%"}, {"frequency_cm-1": 201, "symmetry": "Ag", "relative_intensity": null, "raman_active": true, "kinetic_energy": "F 92%"}, {"frequency_cm-1": 210, "symmetry": "Au (∥ b)", "relative_intensity": 18, "raman_active": false, "kinetic_energy": "F 77%, Ca 18%"}, {"frequency_cm-1": 221, "symmetry": "Ag", "relative_intensity": null, "raman_active": true, "kinetic_energy": "F 52%, Ca 48%"}, {"frequency_cm-1": 238, "symmetry": "Bg", "relative_intensity": null, "raman_active": true, "kinetic_energy": "Ca 92%"}, {"frequency_cm-1": 239, "symmetry": "Bu (⊥ b)", "relative_intensity": 1, "raman_active": false, "kinetic_energy": "F 99%"}, {"frequency_cm-1": 256, "symmetry": "Au (∥ b)", "relative_intensity": 15, "raman_active": false, "kinetic_energy": "F 73%, Ca 25%"}, {"frequency_cm-1": 262, "symmetry": "Bu (⊥ b)", "relative_intensity": 23, "raman_active": false, "kinetic_energy": "Ca 47%, F 39%"}, {"frequency_cm-1": 266, "symmetry": "Bu (⊥ b)", "relative_intensity": 14, "raman_active": false, "kinetic_energy": "F 40%, Ca 39%, Al 21%"}, {"frequency_cm-1": 275, "symmetry": "Bg", "relative_intensity": null, "raman_active": true, "kinetic_energy": "F 63%, Ca 37%"}, {"frequency_cm-1": 297, "symmetry": "Bg", "relative_intensity": null, "raman_active": true, "kinetic_energy": "F 51%, Ca 49%"}, {"frequency_cm-1": 300, "symmetry": "Au (∥ b)", "relative_intensity": 0, "raman_active": false, "kinetic_energy": "F 87%"}, {"frequency_cm-1": 309, "symmetry": "Ag", "relative_intensity": null, "raman_active": true, "kinetic_energy": "F 99%"}, {"frequency_cm-1": 322, "symmetry": "Bu (⊥ b)", "relative_intensity": 71, "raman_active": false, "kinetic_energy": "F 61%, Al 30%"}, {"frequency_cm-1": 325, "symmetry": "Bg", "relative_intensity": null, "raman_active": true, "kinetic_energy": "F 90%"}, {"frequency_cm-1": 335, "symmetry": "Bg", "relative_intensity": null, "raman_active": true, "kinetic_energy": "F 95%"}, {"frequency_cm-1": 359, "symmetry": "Ag", "relative_intensity": null, "raman_active": true, "kinetic_energy": "F 98%"}, {"frequency_cm-1": 369, "symmetry": "Bu (⊥ b)", "relative_intensity": 24, "raman_active": false, "kinetic_energy": "F 60%, Al 39%"}, {"frequency_cm-1": 371, "symmetry": "Au (∥ b)", "relative_intensity": 0, "raman_active": false, "kinetic_energy": "F 63%, Al 37%"}, {"frequency_cm-1": 420, "symmetry": "Au (∥ b)", "relative_intensity": 0, "raman_active": false, "kinetic_energy": "F 64%, Al 27%"}, {"frequency_cm-1": 426, "symmetry": "Bu (⊥ b)", "relative_intensity": 0, "raman_active": false, "kinetic_energy": "F 53%, Al 31%, Ca 17%"}, {"frequency_cm-1": 428, "symmetry": "Bg", "relative_intensity": null, "raman_active": true, "kinetic_energy": "F 100%", "motion": "stretches Al–F"}, {"frequency_cm-1": 450, "symmetry": "Ag", "relative_intensity": null, "raman_active": true, "kinetic_energy": "F 100%", "motion": "stretches Al–F"}, {"frequency_cm-1": 465, "symmetry": "Bg", "relative_intensity": null, "raman_active": true, "kinetic_energy": "F 97%", "motion": "stretches Al–F"}, {"frequency_cm-1": 529, "symmetry": "Bu (⊥ b)", "relative_intensity": 27, "raman_active": false, "kinetic_energy": "F 83%, Al 17%", "motion": "stretches Al–F"}, {"frequency_cm-1": 536, "symmetry": "Au (∥ b)", "relative_intensity": 0, "raman_active": false, "kinetic_energy": "Al 79%, F 19%", "motion": "stretches Al–F"}, {"frequency_cm-1": 576, "symmetry": "Bu (⊥ b)", "relative_intensity": 0, "raman_active": false, "kinetic_energy": "Al 51%, F 49%", "motion": "stretches Al–F"}, {"frequency_cm-1": 577, "symmetry": "Au (∥ b)", "relative_intensity": 81, "raman_active": false, "kinetic_energy": "Al 60%, F 39%", "motion": "stretches Al–F"}, {"frequency_cm-1": 594, "symmetry": "Ag", "relative_intensity": null, "raman_active": true, "kinetic_energy": "F 100%", "motion": "stretches Al–F"}, {"frequency_cm-1": 626, "symmetry": "Bg", "relative_intensity": null, "raman_active": true, "kinetic_energy": "F 97%", "motion": "stretches Al–F"}, {"frequency_cm-1": 678, "symmetry": "Bu (⊥ b)", "relative_intensity": 100, "raman_active": false, "kinetic_energy": "Al 52%, F 48%", "motion": "stretches Al–F"}, {"frequency_cm-1": 698, "symmetry": "Au (∥ b)", "relative_intensity": 1, "raman_active": false, "kinetic_energy": "Al 50%, F 50%", "motion": "stretches Al–F"}]}, "structure": {"cell": {"a": 8.722, "b": 6.311, "c": 7.324, "beta": 114.95}, "sites": [["Ca", "4e", 0, 0.4553, 0.25], ["Al", "4a", 0, 0, 0], ["F", "4e", 0, 0.0598, 0.25], ["F", "8f", 0.0123, 0.2836, 0.9725], ["F", "8f", 0.2219, 0.0188, 0.6139]], "relaxed_in": "r²SCAN", "starting_structure": "a measured one from the Crystallography Open Database"}, "ground_state": {"method": "r²SCAN", "program": "dft", "energy_above_hull_meV_per_atom": 5, "magnetic_order": "none"}, "notes_on_the_results": {"notes": ["The second strongest line, at 577 cm⁻¹, is 81% as strong as the strongest, so a small error could make them change places.", "The Born charges, as means over directions and each element's atoms, are 2.34 for Ca, 2.94 for Al and −1.05 for F."]}, "run_times": {"this_property": ["r²SCAN DFPT Γ-point phonons, permittivity and Born charges with their ground state (14 atoms, 60 k-points, 60-point k-mesh for the density and further k-points of its own for the field's response): 19 s on 16 vCPUs (AMD EPYC)."]}}